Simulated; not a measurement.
{"material": "amorphous Ge₃₅Te₃₅Se₃₀", "nominal_atomic_percent": {"Ge": 35.0, "Se": 30.0, "Te": 35.0}, "how_its_cells_were_made": "A learned potential (a NEP) cooled 6 melts of about 100 atoms (starting temperature 1200 K) at 0.7 K/ps, under 0.3 GPa, and another, PET-MAD, annealed them. VASP, in r²SCAN+rVV10 without spin, then relaxed each glass's atoms and volume at 0 K. The melts were cooled under a load, which was chosen to bring six trial glasses near their measured densities. So fast a quench leaves more disorder than a real glass has, and the composition may really crystallise or unmix.", "cell": "Number 5 of 6. One cell's values scatter about the glass's.", "atoms_in_the_cell": {"Ge": 35, "Se": 30, "Te": 35}, "structure": {"method": "A learned potential's quench, last relaxed in r²SCAN+rVV10 by our DFT code.", "cubic_cell_side_angstrom": 14.606, "positions_angstrom": {"Ge": [[3.97, 2.33, 8.44], [14.35, 1.43, 13.01], [11.13, 13.13, 13.57], [10.5, 12.08, 9.62], [6.97, 13.83, 14.3], [1.14, 0.52, 2.06], [0.4, 9.25, 7.16], [1.38, 11.25, 1.25], [2.75, 8.66, 9.83], [11.71, 4.12, 5.44], [6.1, 5.87, 3.67], [10.63, 9.07, 12.08], [3.02, 6.21, 5.75], [6.79, 11.64, 2.75], [7.12, 1.92, 9.83], [0.9, 12.96, 6.82], [10.57, 6.4, 0.15], [8.5, 9.29, 9.07], [13.35, 6.77, 6.25], [12.12, 0.47, 10.49], [7.92, 1.15, 1.07], [8.86, 6.17, 10.71], [7.74, 11.22, 6.1], [2.67, 7.54, 1.04], [10.94, 10.6, 5.57], [10.45, 1.18, 4.79], [3.2, 4.21, 2.22], [5.49, 1.34, 11.61], [12.75, 13.33, 3.87], [1.83, 9.82, 13.04], [12.45, 4.21, 13.22], [9.18, 12.38, 2.16], [1.68, 1.8, 6.09], [7.61, 4.11, 13.26], [8.32, 13.09, 10.55]], "Se": [[5.97, 3.6, 8.58], [8.45, 5.49, 3.73], [8.0, 0.1, 8.65], [5.37, 12.85, 1.17], [10.92, 8.88, 14.38], [14.05, 4.54, 5.94], [11.49, 3.03, 3.4], [5.56, 13.71, 12.38], [13.98, 7.51, 8.41], [14.45, 8.46, 4.97], [0.05, 0.5, 7.25], [6.89, 10.91, 8.35], [8.33, 9.55, 11.46], [9.55, 12.69, 5.9], [12.25, 1.83, 13.98], [5.88, 12.11, 4.9], [2.01, 12.09, 13.63], [11.78, 13.81, 8.52], [14.03, 14.13, 11.59], [3.4, 1.22, 10.45], [2.74, 9.46, 7.53], [1.86, 6.18, 2.88], [11.07, 6.43, 5.75], [10.7, 9.97, 8.43], [10.55, 2.7, 6.9], [0.81, 9.55, 10.9], [2.1, 3.6, 7.68], [8.18, 6.99, 8.56], [9.93, 0.04, 1.88], [10.03, 0.03, 11.83]], "Te": [[9.17, 7.5, 2.21], [5.2, 7.83, 5.15], [4.73, 6.49, 7.82], [9.02, 3.47, 11.02], [7.96, 2.29, 4.94], [11.39, 11.13, 2.75], [12.09, 11.25, 11.66], [12.65, 2.82, 9.62], [6.26, 1.23, 3.05], [14.27, 4.61, 0.66], [2.85, 13.43, 3.24], [5.27, 3.03, 13.56], [7.43, 6.68, 12.85], [4.47, 4.08, 4.72], [8.71, 9.05, 5.27], [13.66, 13.77, 1.4], [2.01, 1.36, 14.37], [3.4, 12.72, 7.57], [0.06, 3.68, 11.57], [4.08, 0.56, 6.38], [11.38, 6.84, 10.97], [13.83, 11.4, 7.98], [12.58, 6.4, 1.95], [1.6, 5.61, 13.48], [0.75, 12.01, 4.38], [2.91, 6.11, 10.11], [4.16, 8.65, 13.19], [0.79, 2.55, 3.68], [9.17, 3.42, 0.59], [8.73, 11.81, 14.15], [5.34, 5.9, 1.17], [4.77, 9.95, 10.83], [6.25, 9.2, 1.87], [3.54, 9.83, 2.47], [0.27, 8.89, 0.3]]}}, "density": {"method": "The volume that VASP's r²SCAN+rVV10 gave after the learned potential's quench.", "known_error": "It was about 4% under the measured density in 32 chalcogenide glasses and films.", "g_per_cm3": 5.0}, "thermal_conductivity": {"method": "Calculated by the harmonic theory of Allen and Feldman, in r²SCAN+rVV10 without spin, by our plane-wave PAW DFT code. That relaxed the cell's atoms again at its volume, to 0.003 eV/Å, and found its force constants by perturbation theory, at 300 eV and Γ. They were interpolated to 4×4×4 wavevectors. The long-ranged forces of the Born charges are left out in this cell, where the filled and empty levels at that k-point, which may be a defect's, lie within 0.5 eV, and the levels there are smeared by 0.05 eV. A mode's diffusivity sums its couplings to the others by the heat flux, and we gave that sum's delta function a Gaussian's standard deviation of 0.34 meV, which is four spacings of the lower half of the modes. The modes have Bose–Einstein statistics, and the structure is frozen at every temperature. Anharmonicity, the long free paths of sound waves, any electrons' heat and a film's interfaces are left out.", "known_error": "It usually reads low, and it failed its check on changes. For about 35 chalcogenide glasses and films at room temperature, it gave a median of about 0.75 of the measured value, and 0.6 to 1.15 for eight in ten. Most bulk selenides read about 0.7, as did Ge₂Sb₂Te₅, the best-measured film, while one laboratory's films and two Te-rich glasses mostly read high. It followed the changes among bulk Ge–Ga–Se glasses, but among like tellurides it did worse than assuming none. Other temperatures are unchecked, and many such glasses soften or crystallise below 600 K.", "at_300_k_w_per_m_k": 0.143, "along_x_y_and_z_at_300_k_w_per_m_k": [0.117, 0.157, 0.156], "by_temperature_w_per_m_k": {"100 K": 0.133, "150 K": 0.139, "200 K": 0.141, "250 K": 0.143, "300 K": 0.143, "400 K": 0.144, "500 K": 0.144, "600 K": 0.144}}, "run_times": ["r²SCAN+rVV10 relaxation, perturbation theory and Allen–Feldman sums in our DFT code (100 atoms): 1,024 s on 16 vCPUs (AMD EPYC)."]}